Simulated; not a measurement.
{"material": "Ir(111) on Pt-ended PtCoO₂(0001) (delafossite structure)", "family": "metal films on metallic oxides", "design": {"metal": "Ir(111)", "substrate": "PtCoO2(0001):Pt"}, "interface": "Ir(111) on Pt-ended PtCoO₂(0001) (delafossite structure)", "metal_structure": "fcc", "model": "A clean film on a clean face, at 0 K. It is strained to a common cell with at least six of its atoms to a layer, and never to a smaller one or a multiple of that, even where the two lattices match, so it usually meets the face at many different sites. The work of adhesion is the work to part them, or twice the metal's surface energy if that is less. The contact angle follows from it by the Young–Dupré equation.", "method": "r²SCAN+rVV10 with PAW at 450 eV, in the DFT code. The learned potential PET-MAD searched for the face's reconstruction and the film's placing, and DFT relaxed the lowest that it found, with the ceramic's lower half held and the film's outer layers rigid. There is no dipole correction. Each material's crystal and surface energy, and an insulator's band edges, were calculated once beforehand, and aren't among this design's timed runs.", "check_against_measurements": {"summary": "No measurement of wetting was found for these crystals, so the values are unchecked. On insulating oxides and halides, the same method's changes were 0.73 J/m² off, against 0.84 for predicting none.", "properties": {}}, "warnings": ["This face's ending names its highest atoms, or an ionic crystal's highest cation, which needn't make up its whole outer plane."], "caution": "Some of these results are doubtful; see the notes after them.", "work_of_adhesion_J_per_m2": 5.6, "work_to_part_J_per_m2": 5.6, "work_to_part_before_sides_relax_J_per_m2": 5.68, "work_to_part_by_PET_MAD_J_per_m2": 4.76, "contact_angle_degrees": 22, "metal_surface_energy_J_per_m2": 2.91, "ceramic_surface_energy_mean_of_both_faces_J_per_m2": 2.87, "first_layer_above_highest_ceramic_atom_angstrom": 2.32, "first_layer_to_nearest_ceramic_atom": {"Ir–Pt": {"least_angstrom": 2.47, "mean_angstrom": 2.58}, "Ir–O": {"least_angstrom": 4.55, "mean_angstrom": 4.56}, "Ir–Co": {"least_angstrom": 5.37, "mean_angstrom": 5.5}}, "in_the_top_angstrom_of_a_cell_of_the_bare_face": "1 Pt", "area_angstrom2": 47.9, "film_principal_strains": [0.0369, 0.0369], "angle_as_laid_between_film_shortest_in_plane_bond_and_face_shortest_repeat_degrees": 21.8, "k_mesh": [4, 4, 1], "crystals": ["PtCoO₂ is indexed in R-3m, with a = 2.811 Å, c = 17.763 Å, as DFT relaxed it. It started from the Materials Project's entry mp-19210, which PET-MAD relaxed first."], "structure_relaxed_by_PET_MAD": {"cell_angstrom": [[-7.028, 2.435, 0.0], [-5.623, -4.869, 0.0], [0.0, 0.0, 29.808]], "elements": ["Pt", "Pt", "Pt", "Pt", "Pt", "Pt", "Pt", "O", "O", "O", "O", "O", "O", "O", "Co", "Co", "Co", "Co", "Co", "Co", "Co", "O", "O", "O", "O", "O", "O", "O", "Pt", "Pt", "Pt", "Pt", "Pt", "Pt", "Pt", "O", "O", "O", "O", "O", "O", "O", "Co", "Co", "Co", "Co", "Co", "Co", "Co", "O", "O", "O", "O", "O", "O", "O", "Ir", "Ir", "Ir", "Ir", "Ir", "Ir", "Ir", "Ir", "Ir", "Ir", "Ir", "Ir", "Ir", "Ir", "Ir", "Ir", "Ir", "Ir", "Ir", "Ir", "Ir", "Ir", "Ir", "Ir", "Ir", "Ir", "Ir", "Ir"], "positions_angstrom": [[-8.389, -3.288, 15.413], [-7.022, -0.751, 15.432], [-5.638, -3.208, 15.45], [-4.219, -0.803, 15.367], [-9.892, -0.842, 15.445], [-1.438, -0.85, 15.425], [-5.586, 1.62, 15.41], [-8.419, -3.25, 13.309], [-7.03, -0.79, 13.314], [-5.634, -3.237, 13.33], [-4.219, -0.809, 13.274], [-9.847, -0.82, 13.322], [-1.407, -0.82, 13.32], [-5.608, 1.634, 13.311], [-9.835, -2.434, 12.351], [-8.438, 0.001, 12.353], [-7.027, -2.427, 12.355], [-5.623, 0.008, 12.343], [-4.222, -2.435, 12.35], [-2.809, -0.0, 12.344], [-7.028, 2.439, 12.363], [-4.211, 0.816, 11.379], [-8.43, -1.619, 11.383], [-7.021, -4.052, 11.387], [-5.623, -1.618, 11.382], [-11.246, -1.626, 11.388], [-2.814, -1.626, 11.382], [-7.034, 0.821, 11.386], [-4.217, 0.812, 9.377], [-8.434, -1.623, 9.377], [-7.028, -4.058, 9.377], [-5.623, -1.623, 9.377], [-11.245, -1.623, 9.377], [-2.811, -1.623, 9.377], [-7.028, 0.812, 9.377], [-4.214, 0.808, 7.394], [-8.431, -1.626, 7.394], [-7.025, -4.061, 7.394], [-5.619, -1.626, 7.394], [-11.242, -1.626, 7.394], [-2.808, -1.626, 7.394], [-7.025, 0.808, 7.394], [-8.43, -3.25, 6.388], [-7.024, -0.816, 6.388], [-5.619, -3.25, 6.388], [-4.213, -0.816, 6.388], [-9.836, -0.816, 6.388], [-1.402, -0.816, 6.388], [-5.619, 1.619, 6.388], [-9.836, -2.439, 5.5], [-8.43, -0.004, 5.5], [-7.024, -2.439, 5.5], [-5.619, -0.004, 5.5], [-4.213, -2.439, 5.5], [-2.807, -0.004, 5.5], [-7.024, 2.431, 5.5], [-21.525, -2.443, 17.724], [-16.758, -3.167, 17.847], [-18.97, -1.478, 17.77], [-14.167, -2.066, 17.728], [-22.002, -5.23, 17.757], [-17.097, -5.949, 17.748], [-19.344, -4.237, 17.771], [-20.965, -3.978, 19.921], [-16.119, -4.679, 19.93], [-18.362, -2.953, 19.942], [-20.567, -1.17, 19.928], [-15.74, -1.869, 19.929], [-23.603, -5.031, 19.934], [-18.736, -5.736, 19.937], [-20.362, -5.487, 22.094], [-22.571, -3.748, 22.094], [-17.752, -4.443, 22.094], [-19.961, -2.704, 22.094], [-15.141, -3.4, 22.094], [-17.35, -1.661, 22.094], [-12.531, -2.356, 22.094], [-21.567, -2.472, 24.308], [-16.748, -3.168, 24.308], [-18.957, -1.429, 24.308], [-14.137, -2.124, 24.308], [-21.969, -5.255, 24.308], [-17.149, -5.95, 24.308], [-19.358, -4.211, 24.308]]}, "structure_relaxed_by_DFT": {"cell_angstrom": [[-7.028, 2.435, 0.0], [-5.623, -4.869, 0.0], [0.0, 0.0, 29.808]], "elements": ["Pt", "Pt", "Pt", "Pt", "Pt", "Pt", "Pt", "O", "O", "O", "O", "O", "O", "O", "Co", "Co", "Co", "Co", "Co", "Co", "Co", "O", "O", "O", "O", "O", "O", "O", "Pt", "Pt", "Pt", "Pt", "Pt", "Pt", "Pt", "O", "O", "O", "O", "O", "O", "O", "Co", "Co", "Co", "Co", "Co", "Co", "Co", "O", "O", "O", "O", "O", "O", "O", "Ir", "Ir", "Ir", "Ir", "Ir", "Ir", "Ir", "Ir", "Ir", "Ir", "Ir", "Ir", "Ir", "Ir", "Ir", "Ir", "Ir", "Ir", "Ir", "Ir", "Ir", "Ir", "Ir", "Ir", "Ir", "Ir", "Ir", "Ir"], "positions_angstrom": [[-8.387, -3.292, 15.403], [-7.037, -0.755, 15.416], [-5.632, -3.201, 15.432], [-4.218, -0.798, 15.355], [-9.902, -0.86, 15.433], [-1.456, -0.859, 15.413], [-5.602, 1.605, 15.394], [-8.423, -3.253, 13.313], [-7.033, -0.794, 13.318], [-5.634, -3.242, 13.325], [-4.225, -0.811, 13.271], [-9.853, -0.822, 13.328], [-1.414, -0.816, 13.319], [-5.617, 1.628, 13.304], [-9.84, -2.435, 12.35], [-8.44, -0.0, 12.354], [-7.031, -2.431, 12.354], [-5.626, 0.004, 12.34], [-4.224, -2.436, 12.348], [-2.814, -0.002, 12.342], [-7.032, 2.436, 12.359], [-4.216, 0.815, 11.374], [-8.435, -1.62, 11.382], [-7.027, -4.053, 11.383], [-5.628, -1.622, 11.377], [-11.25, -1.628, 11.383], [-2.817, -1.629, 11.378], [-7.04, 0.817, 11.381], [-4.217, 0.812, 9.377], [-8.434, -1.623, 9.377], [-7.028, -4.058, 9.377], [-5.623, -1.623, 9.377], [-11.245, -1.623, 9.377], [-2.811, -1.623, 9.377], [-7.028, 0.812, 9.377], [-4.214, 0.808, 7.394], [-8.431, -1.626, 7.394], [-7.025, -4.061, 7.394], [-5.619, -1.626, 7.394], [-11.242, -1.626, 7.394], [-2.808, -1.626, 7.394], [-7.025, 0.808, 7.394], [-8.43, -3.25, 6.388], [-7.024, -0.816, 6.388], [-5.619, -3.25, 6.388], [-4.213, -0.816, 6.388], [-9.836, -0.816, 6.388], [-1.402, -0.816, 6.388], [-5.619, 1.619, 6.388], [-9.836, -2.439, 5.5], [-8.43, -0.004, 5.5], [-7.024, -2.439, 5.5], [-5.619, -0.004, 5.5], [-4.213, -2.439, 5.5], [-2.807, -0.004, 5.5], [-7.024, 2.431, 5.5], [-21.528, -2.433, 17.711], [-16.755, -3.161, 17.826], [-18.949, -1.47, 17.76], [-14.167, -2.077, 17.72], [-22.002, -5.231, 17.743], [-17.101, -5.93, 17.74], [-19.323, -4.24, 17.754], [-20.956, -3.971, 19.874], [-16.122, -4.681, 19.889], [-18.358, -2.948, 19.901], [-20.572, -1.165, 19.884], [-15.733, -1.861, 19.886], [-23.602, -5.035, 19.892], [-18.731, -5.736, 19.894], [-20.357, -5.486, 22.034], [-22.566, -3.747, 22.034], [-17.747, -4.443, 22.034], [-19.956, -2.704, 22.034], [-15.136, -3.4, 22.034], [-17.345, -1.66, 22.034], [-12.526, -2.356, 22.034], [-21.562, -2.472, 24.248], [-16.743, -3.168, 24.248], [-18.952, -1.429, 24.248], [-14.132, -2.124, 24.248], [-21.964, -5.255, 24.248], [-17.144, -5.95, 24.248], [-19.353, -4.211, 24.248]]}, "notes_on_the_results": {"known_limit": "The work to part is the strained film's, while the metal's surface energy is the unstrained one. The contact angle, the cap on the work of adhesion and any interface energy therefore mix the two, and may be biased where the strain changes the film's area by over 5%, as it does in this cell. The size of that bias wasn't calculated. There is no Hubbard U, and no spin unless the metal is a magnet, so the oxide's metal ions at the cut face may be poorly described. "}, "run_times": ["search of a film's placings with PET-MAD (84 atoms): 33 s on 16 vCPUs (AMD EPYC).", "r²SCAN+rVV10 relaxation of a slab, 5 runs (28 to 84 atoms): 43 to 146 s each on 16 vCPUs (AMD EPYC)."]}